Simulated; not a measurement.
{"formula": "CaCl2", "space_group": "Pnnm", "property": "relaxed structure and ground state", "method": {"name": "BEEF-vdW", "program": "VASP 6.6.1", "in_general": "The crystal is relaxed with density functional theory in VASP, a plane-wave PAW code, using BEEF-vdW, a nonlocal van der Waals functional that was trained on molecules, solids and surfaces, with spin. DFT starts from a learned potential's guess (PET-MAD or PET-OMat) where that lies near the starting structure, and from the starting structure too where the guess goes far. A few collinear magnetic orders are tried wherever a moment survives, and the relaxation keeps the starting symmetry unless such an order lowers it. All this is at 0 K, for perfectly ordered crystals, without zero-point energy, spin–orbit coupling or a Hubbard U. VASP gives the energies, forces and stresses, and our own optimiser moves the atoms and the cell, with the stress corrected for the finite cutoff."}, "values": {"volume_Å3_per_atom": 29.53, "density_g_per_cm3": 2.08, "formation_energy_eV_per_atom": -2.613, "band_gap_eV": 5.52, "least_direct_gap_eV": 5.52, "magnetic_order": "none"}, "structure": {"cell": {"a": 6.364, "b": 6.608, "c": 4.214}, "sites": [["Ca", "2a", 0, 0, 0], ["Cl", "4g", 0.2795, 0.326, 0]], "relaxed_in": "BEEF-vdW", "starting_structure": "a measured one from the Crystallography Open Database", "before_relaxation": {"space_group": "Pnnm", "cell": {"a": 6.24, "b": 6.43, "c": 4.2}, "sites": [["Ca", "2a", 0, 0, 0], ["Cl", "4g", 0.275, 0.325, 0]]}}, "measured": ["Measured at an unlisted temperature: a = 6.240 Å, b = 6.430 Å and c = 4.200 Å (Zeitschrift für Kristallographie 90, 374, 1935; COD 1011280). Cells that old were often given in kX units, and so may be 0.2% too short. The relaxed volume is 5.2% larger. In the measured cell, the relaxed fractional coordinates put every atom within 0.03 Å of its measured place."], "notes_on_the_results": {"notes": ["Relaxed CaCl₂: space group Pnnm, 6 atoms in the primitive cell, 29.53 Å³ per atom, 2.08 g/cm³", "Neighbours: Ca has 6 Cl (4 at 2.78 and 2 at 2.79 Å) [CaCl₆ octahedron, angles 81 to 99°]. Cl has 3 Ca (2 at 2.78 and 1 at 2.79 Å).", "Formation energy: −2.613 eV per atom, from fcc Ca (space group Fm-3m) and Cl₂ molecules.", "Magnetism: no moments survive from a start with parallel spins.", "Band gap (BEEF-vdW): 5.52 eV, direct, at Γ."]}, "run_times": {"this_calculation": ["VASP, BEEF-vdW single point, 2 runs (6 atoms): 27 s (24 k-points, spin-polarised, light settings) and 45 s (120 k-points) on 16 vCPUs (AMD EPYC).", "The learned potential PET-OMat, finite-difference Hessian to precondition DFT's relaxation (6 atoms): 9 s on 4 vCPUs (AMD EPYC).", "VASP, BEEF-vdW relaxation (6 atoms, 24 k-points, 3 steps): 52 s on 16 vCPUs (AMD EPYC).", "VASP, BEEF-vdW single point with band energies (6 atoms, 54 k-points, bands at 107 k-points): 2.1 min on 16 vCPUs (Intel Xeon).", "Together these used 68 vCPU-minutes."]}}